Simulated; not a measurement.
{"formula": "La2Rh3CuP4", "space_group": "P-4m2", "property": "electric field gradients and quadrupole couplings", "method": {"name": "r²SCAN", "program": "dft", "known_error": "In our tests on 74 crystals, 83 quadrupole couplings of various elements lay typically 10% from the measured ones, and within 25% four times in five, though small ones can be far off."}, "notes": ["The gradients are for atoms at rest. Vzz is the tensor's principal value of largest size. A coupling is the size of eQVzz/h, for the isotope's tabulated quadrupole moment Q (Stone, IAEA, INDC(NDS)-0833, 2021). A site's number counts its element's sites in the structure's order."], "values": {"sites": {"La": {"Vzz_1e21_V_per_m2": 1.87, "asymmetry": 0.41, "isotope": "139La", "quadrupole_coupling_size_MHz": 9.3, "highest_NQR_line_MHz": 1.96}, "Rh1": {"Vzz_1e21_V_per_m2": -1.37, "asymmetry": 0.0}, "Rh2": {"Vzz_1e21_V_per_m2": -3.83, "asymmetry": 0.16}, "Cu": {"Vzz_1e21_V_per_m2": 0.72, "asymmetry": 0.0, "Vzz_axis": "along c", "isotope": "63Cu", "quadrupole_coupling_size_MHz": 3.8, "highest_NQR_line_MHz": 1.9}, "P1": {"Vzz_1e21_V_per_m2": -3.93, "asymmetry": 0.0}, "P2": {"Vzz_1e21_V_per_m2": -4.08, "asymmetry": 0.0}, "P3": {"Vzz_1e21_V_per_m2": 1.17, "asymmetry": 0.8}}}, "structure": {"cell": {"a": 4.231, "c": 9.491}, "sites": [["La", "2g", 0, 0.5, 0.2541], ["Rh", "1a", 0, 0, 0], ["Rh", "2g", 0, 0.5, 0.6086], ["Cu", "1b", 0.5, 0.5, 0], ["P", "1c", 0.5, 0.5, 0.5], ["P", "1d", 0, 0, 0.5], ["P", "2g", 0, 0.5, 0.8671]], "relaxed_in": "r²SCAN", "starting_structure": "a calculated one from the Alexandria database"}, "ground_state": {"method": "r²SCAN", "program": "dft", "energy_above_hull_meV_per_atom": 16, "magnetic_order": "none"}, "notes_on_the_results": {"notes": ["By Löwdin's projections, Cu's d orbitals hold 9.69 electrons, and dxy + dx²−y² − (dxz + dyz)/2 − dz² is +0.02, with z along the axis of Vzz. These counts move charge from anions to cations, so they compare only between sites with like neighbours, and to about 0.03 electron. A positive imbalance makes Vzz more positive, but uneven p orbitals, which aren't counted, often outweigh it.", "At La, Rh1, Rh2, P1, P2 and P3, a coarser mesh of k-points may change the gradient by up to a quarter, or by 0.04 × 10²¹ V/m² where it is small."]}, "run_times": {"this_property": ["r²SCAN single point with electric field gradients, 2 runs (10 atoms): 15 s (1,152 k-points) and 26 s (2,352 k-points) on 16 vCPUs (AMD EPYC).", "r²SCAN single point (10 atoms, 576 k-points): 33 s on 4 vCPUs (AMD EPYC).", "Together these used 13 vCPU-minutes."]}}